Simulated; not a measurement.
{"formula": "Sc2VGaC", "space_group": "P4/mmm", "property": "Bader charges", "method": {"name": "r²SCAN, with Bader's analysis of the density", "program": "our DFT code", "known_error": "In our tests on over 100 crystals, our DFT code's and VASP's mean charges of an element differed by 0.01 e in the median, and by about 0.3 e at most, in perchlorates, where our DFT code's match a calculation with all the electrons."}, "notes": ["A Bader charge is not an oxidation state: in a salt it's usually smaller, and in an alloy it also counts how the atoms share the space.", "Our own script averages the atoms' charges, and gives any maximum of the density on a bond between two like atoms of a non-metal or metalloid to those atoms.", "Electrons between the atoms, as in an electride, count as an atom's unless the density has a maximum there.", "The remaining notes are on the crystal's structure and ground state.", "r²SCAN can give a metal moments that are too large, or that the real one lacks, and can choose the wrong order."], "values": {"mean_charges_e": {"Sc": 1.56, "V": 0.81, "Ga": -1.71, "C": -2.23}, "mean_basin_volumes_Å3": {"Sc": 11.0, "V": 14.2, "Ga": 29.2, "C": 15.1}}, "structure": {"cell": {"a": 4.489, "c": 4.002}, "sites": [["Sc", "2e", 0, 0.5, 0.5], ["V", "1a", 0, 0, 0], ["Ga", "1c", 0.5, 0.5, 0], ["C", "1b", 0, 0, 0.5]], "relaxed_in": "r²SCAN", "starting_structure": "a calculated one from the Alexandria database"}, "ground_state": {"method": "r²SCAN", "program": "our DFT code", "energy_above_hull_meV_per_atom": 47, "magnetic_order": "ferromagnetic"}, "run_times": {"this_property": ["Our DFT code, r²SCAN single point with Bader charges (5 atoms, 1,024 k-points, spin-polarised): 70 s on 4 vCPUs (Intel Xeon)."]}}